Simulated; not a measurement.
{"formula": "Hf3RhCu2", "space_group": "Cmmm", "property": "Bader charges", "method": {"name": "r²SCAN, with Bader's analysis of the density", "program": "our DFT code", "known_error": "In our tests on over 100 crystals, our DFT code's and VASP's mean charges of an element differed by 0.01 e in the median, and by about 0.3 e at most, in perchlorates, where our DFT code's match a calculation with all the electrons."}, "notes": ["Sites are numbered by element in the order of the structure's list, and are given only where an element's atoms differ by 0.05 e or more.", "A Bader charge is not an oxidation state: in a salt it's usually smaller, and in an alloy it also counts how the atoms share the space.", "Our own script averages the atoms' charges, and gives any maximum of the density on a bond between two like atoms of a non-metal or metalloid to those atoms.", "Electrons between the atoms, as in an electride, count as an atom's unless the density has a maximum there.", "The values leave out spin–orbit coupling."], "values": {"mean_charges_e": {"Hf": 1.42, "Rh": -1.88, "Cu": -1.19}, "charges_of_unlike_sites_e": {"Hf1": 1.46, "Hf2": 1.39}, "mean_basin_volumes_Å3": {"Hf": 14.6, "Rh": 22.3, "Cu": 17.6}}, "structure": {"cell": {"a": 4.537, "b": 13.584, "c": 3.283}, "sites": [["Hf", "2a", 0, 0, 0], ["Hf", "4i", 0, 0.3331, 0], ["Rh", "2c", 0.5, 0, 0.5], ["Cu", "4j", 0, 0.1683, 0.5]], "relaxed_in": "r²SCAN", "starting_structure": "a calculated one from the Alexandria database"}, "ground_state": {"method": "r²SCAN", "program": "our DFT code", "energy_above_hull_meV_per_atom": 56, "magnetic_order": "none"}, "run_times": {"this_property": ["Our DFT code, r²SCAN single point with Bader charges (6 atoms, 864 k-points): 67 s on 4 vCPUs (Intel Xeon)."]}}